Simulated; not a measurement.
{"formula": "KScO2", "space_group": "R-3m", "property": "point defect", "of": {"defect": "O vacancy"}, "method": {"name": "HSE06 supercell at one k-point, with the atoms held where r²SCAN left them after a search in PBEsol, and corrected for its size", "program": "VASP 6.6.1, with our DFT code for the band gap and the permittivities, and pydefect 0.10.1 for the correction", "known_error": "Seven anion vacancies' levels were 0.5 eV from measured ones on average."}, "notes": ["Charges from +2 to 0 were calculated, in a supercell of 64 atoms whose images lie 9.6 Å apart. There, at one mean-value k-point, away from Γ, VASP relaxed five defect structures with PBEsol, and then, with r²SCAN, the best at each charge that the defect held. A relaxation stops, often at its first step in the second functional, once it is predicted to gain under 4 meV more in the first or 8 meV in the second, and that gain is counted. One that runs out of steps may have up to 50 meV left. The size correction (after Kumagai and Oba) uses a static permittivity of 8.4 to 19.0 by axis.", "The remaining notes are on the crystal's structure and ground state.", "The gap in r²SCAN is typically 20 to 30% too narrow, by our tests."], "caution": "Some of these results are doubtful; see the notes after them.", "values": {"host_band_gap_eV": 5.36, "stable_charges": [2, 1, 0], "further_charges_may_be_stable": true, "transition_levels": [{"charges": "+2/+1", "above_valence_band_eV": 2.83, "below_conduction_band_eV": 2.54}, {"charges": "+1/0", "above_valence_band_eV": 4.18, "below_conduction_band_eV": 1.18}]}, "structure": {"cell": {"a": 3.213, "c": 18.314}, "sites": [["K", "3a", 0, 0, 0], ["Sc", "3b", 0, 0, 0.5], ["O", "6c", 0, 0, 0.226]], "relaxed_in": "r²SCAN", "starting_structure": "a calculated one from the Materials Project"}, "ground_state": {"method": "r²SCAN", "program": "our DFT code", "energy_above_hull_meV_per_atom": 0, "magnetic_order": "none"}, "notes_on_the_results": {"notes": ["VASP then ran HSE06 on three of the defect's structures and on the perfect cell, with the atoms held. Those are the states that were stable in r²SCAN or might become so, and the hybrid hasn't tested any other charge. The valence-band top is the perfect cell's highest level, moved by r²SCAN's step from its k-point to the true top, and the gap of 5.4 eV is HSE06's by our DFT code.", "As the Fermi level rises through the gap, the defect's charge goes from +2 to +1, then 0. (+2/+1) lies 2.83 eV above the valence-band top and 2.54 eV below the conduction-band bottom. (+1/0) lies 4.18 eV above the valence-band top and 1.18 eV below the conduction-band bottom. No negative state was found to be stable in the gap.", "Counting from the valence-band top, the study from r²SCAN's energies, in the same gap, has (+2/+1) at 2.77 eV; (+1/0) at 4.18 eV.", "At a charge of +2, its 3 nearest Sc (at first 2.15 Å away) move about 0.25 Å outwards. At a charge of +1, with one unpaired electron and 83% of the atoms' spin on three Sc and three K, its 3 nearest Sc (at first 2.15 Å away) move about 0.15 Å outwards. At a charge of 0, its 3 nearest Sc (at first 2.15 Å away) move about 0.05 Å outwards.", "No run was made at a negative charge, since the search stops where PBEsol shows no level of the defect's own for more electrons, so such a state isn't ruled out.", "HSE06 often makes so wide a gap too narrow, by a few tenths of an eV or, in the widest, by over 2 eV, so levels may lie further from one edge or both than is given, and one just inside the true gap may be missed."]}, "run_times": {"this_property": ["Our DFT code, r²SCAN single point (4 atoms, 196 k-points): 2 s on 4 vCPUs (AMD EPYC).", "Our DFT code, HSE06 single point with band energies (4 atoms, 100 k-points, bands at 4 k-points): 77 s on 16 vCPUs (Intel Xeon).", "Our DFT code, r²SCAN single point with band energies (4 atoms, 432 k-points, bands at 4 k-points): 4 s on 4 vCPUs (AMD EPYC).", "Our DFT code, r²SCAN DFPT Γ-point phonons, permittivity and Born charges with their ground state (4 atoms, 196 k-points, further k-points of its own for the field's response): 13 s on 4 vCPUs (AMD EPYC).", "pydefect, finite-size charge corrections, 7 runs: 2 to 3 s each on 4 vCPUs (AMD EPYC), summing to 16 s.", "Its runs, timed or not, include those on the perfect crystal, and the semilocal search for the defect's structures."]}}